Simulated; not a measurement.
{"material": "amorphous SiO₂/largely crystalline HfO₂ with an oxide layer of 50% Mg and 50% Th", "family": "dipole layers between amorphous silica and largely crystalline hafnia", "design": {"dopant": "Th", "codopant": "Mg", "share": 50}, "added_cations_1e14_per_cm2": {"Mg": 3.63, "Th": 3.63}, "method": "Learned potentials made this structure. NEP89 quenched the two films, and PET-MAD relaxed them, and then, with every mass set to 25 u, melted the middle of the stack at 5000 K, held it at 3200 K for 4.5 ps, cooled it to 1400 K in 9 ps and then to 100 K, and relaxed it. r²SCAN at 500 eV (PAW, Γ point, dipole correction) then relaxed it for up to 12 steps, towards 0.12 eV/Å. Atoms tagged 0 stayed where the potentials put them, and those tagged 2 moved as one body. The undoped stacks' and crystalline oxides' values were calculated beforehand in the DFT code, with the same PAW files. A threshold shift is the vacuum step of a blank, which is the same stack with a layer of HfO₂, less this stack's.", "check_against_measurements": "This method missed its check: for six elements, differences between mean shifts were 0.32 V off, where 0.25 was allowed and predicting no change gives 0.44. That supports a large change's direction, and not its size. The other quantities are unchecked. No measured shift was compared for Th.", "limits": "There is no silicon channel, gate metal or fixed charge, and the layer was put at the interface by hand. The potentials have no explicit long-range electrostatics. PET-MAD's energies favour large dipoles more than r²SCAN's do, so it probably exaggerates differences between layers. The slab's free faces can set its gap. The melt's height is fixed by an assumed volume for each oxide, which the added thickness mostly repeats.", "note": "This is one small glass. Its step scatters from glass to glass by 0.6 to 1.2 V, depending on the layer, so only the mean of many is a prediction. A state's shares are as the DFT code divides it among the atoms, and another division would give other shares.", "zero_of_the_shifts": "The blank only adds HfO₂ to HfO₂, which should shift nothing, yet its vacuum step lies 0.26 ± 0.05 V from that of the stack with no layer, for an unknown cause. So the zero of these shifts is unsure by about that much, and those from the blank were mostly more negative than the measured ones.", "threshold_shift_of_all_cells_V": {"mean": -0.279, "standard_error": 0.066, "cells": 128, "mean_from_the_stack_with_no_layer": -0.014}, "r2SCAN": {"vacuum_step_hafnia_less_silica_eV": -2.082, "slab_gap_eV": 3.41, "highest_filled_state_shares": {"O": 0.94, "Si": 0.04, "Hf": 0.0, "Mg": 0.02, "Th": 0.0}, "lowest_empty_state_shares": {"O": 0.4, "Si": 0.0, "Hf": 0.58, "Mg": 0.0, "Th": 0.03}, "threshold_shift_V": 0.937, "largest_force_left_eV_per_angstrom": 0.077, "dopants": {"Mg": {"effective_coordination_number": 3.82, "oxygen_bond_angstrom": 1.998, "share_of_its_oxygens_on_Si": 0.69, "share_of_its_oxygens_on_Hf": 0.38}, "Th": {"effective_coordination_number": 5.69, "oxygen_bond_angstrom": 2.349, "share_of_its_oxygens_on_Si": 0.39, "share_of_its_oxygens_on_Hf": 0.65}}, "Si_O_Si_bridges": 39, "oxygens_on_one_Si": 18, "O_O_bonds": 0}, "structure_from_the_learned_potentials": {"cell_angstrom": [10.5, 10.5, 29.0], "elements": "O O O O O O O O O Si O O Si Si O Si Si Si O O O O O O O Si O O O O O Si O O O O O O O O O O Si Si Si O Si O O O Si O O O Si Si O O Si Si Si O Si O Si Si O O Si O Si Si O Hf O O Hf Hf Hf O O Hf Hf O O O O Hf O O O O Hf Hf Hf Hf Hf O O O O Hf Hf O O O Hf O Hf O O O Hf Hf O O Hf O O Hf O Hf O O O Hf Hf O O O O O O Hf O O O O O O O O O O Mg O O O Th O O O O Mg Th Mg O O O Th O O Th Mg", "tags": "01101110110101000101001000100111001000011100110111111101000100000100111121112212122111121122111111222112222212221121222222121221111122122212111111111111111111111111", "positions_angstrom": [[2.528, 2.356, 7.87], [2.463, 7.825, 11.199], [9.809, 7.942, 10.266], [9.384, 2.866, 5.597], [2.734, 3.804, 15.557], [10.007, 3.612, 13.355], [3.45, 7.087, 13.789], [5.701, 1.542, 8.255], [3.981, 2.174, 10.26], [2.417, 8.491, 9.704], [9.777, 0.232, 5.866], [2.639, 3.014, 12.447], [1.121, 2.605, 8.644], [9.11, 10.325, 12.414], [4.651, 5.591, 5.327], [5.046, 5.304, 8.481], [5.757, 1.38, 6.642], [10.142, 9.465, 9.762], [10.267, 6.33, 7.682], [8.001, 9.155, 12.524], [6.161, 8.542, 7.984], [0.676, 4.146, 8.487], [7.835, 6.747, 11.633], [8.3, 8.687, 6.315], [2.06, 7.514, 8.468], [2.782, 2.344, 6.251], [0.349, 7.153, 15.817], [6.246, 7.569, 5.542], [6.214, 5.723, 7.45], [1.253, 9.62, 9.662], [10.444, 9.784, 15.919], [9.273, 6.58, 10.922], [2.756, 3.814, 5.563], [6.211, 10.37, 6.168], [9.548, 10.474, 10.862], [10.495, 1.789, 7.802], [9.468, 9.701, 8.321], [2.093, 6.323, 6.158], [4.251, 1.66, 6.029], [3.928, 9.068, 9.442], [1.368, 2.202, 10.191], [6.077, 8.529, 10.778], [6.706, 8.83, 6.488], [8.045, 3.649, 6.183], [0.171, 8.458, 16.791], [6.578, 2.979, 13.895], [3.29, 5.213, 6.146], [1.26, 5.358, 13.926], [8.417, 1.155, 12.991], [4.874, 6.636, 9.407], [2.685, 1.979, 11.198], [5.516, 4.031, 9.321], [6.571, 2.005, 10.657], [10.444, 6.068, 11.982], [1.117, 7.121, 7.196], [5.42, 0.442, 14.96], [1.428, 1.684, 5.602], [7.371, 4.934, 5.355], [9.78, 4.975, 8.449], [10.207, 5.202, 13.377], [6.162, 5.963, 5.844], [6.855, 2.518, 6.207], [9.676, 9.382, 6.75], [8.59, 4.231, 7.623], [10.389, 1.69, 6.17], [5.324, 8.206, 9.348], [3.717, 4.89, 7.676], [0.492, 8.458, 6.505], [6.93, 8.024, 12.11], [9.16, 5.375, 9.871], [5.461, 2.414, 9.631], [0.715, 10.486, 14.635], [3.506, 9.172, 23.673], [3.168, 2.314, 16.898], [0.012, 0.309, 20.001], [7.012, 5.715, 20.012], [1.756, 2.771, 23.243], [1.757, 8.02, 23.24], [1.943, 5.789, 15.92], [7.008, 6.731, 23.609], [7.037, 2.652, 19.235], [3.506, 5.356, 22.142], [5.257, 8.019, 23.241], [8.84, 5.473, 18.161], [0.12, 4.624, 16.344], [0.55, 1.581, 14.856], [1.706, 5.869, 18.014], [0.01, 0.106, 22.142], [0.132, 5.573, 20.027], [5.121, 5.224, 15.692], [0.004, 3.922, 23.666], [5.255, 9.486, 21.853], [3.529, 9.059, 17.45], [5.355, 1.27, 19.47], [5.326, 7.239, 19.53], [8.835, 6.106, 16.123], [1.604, 1.353, 19.454], [7.809, 4.235, 16.212], [0.007, 6.732, 23.609], [3.508, 1.482, 23.615], [1.757, 4.235, 21.851], [8.771, 6.975, 19.565], [5.085, 7.122, 15.258], [8.759, 9.49, 21.849], [1.759, 1.509, 21.661], [8.76, 6.761, 21.655], [8.756, 2.769, 23.236], [0.008, 9.173, 23.667], [8.697, 1.346, 19.485], [7.004, 3.92, 23.662], [5.253, 1.507, 21.655], [7.008, 1.48, 23.606], [0.248, 4.391, 18.344], [1.526, 7.254, 19.529], [5.256, 6.758, 21.657], [7.186, 7.26, 15.886], [5.255, 2.77, 23.236], [8.756, 4.238, 21.848], [8.762, 1.51, 21.653], [0.006, 5.355, 22.141], [1.759, 6.757, 21.657], [7.007, 0.104, 22.14], [7.178, 8.162, 19.266], [3.507, 3.923, 23.668], [5.265, 7.816, 17.51], [7.006, 5.355, 22.14], [3.507, 0.105, 22.146], [6.935, 0.582, 15.519], [4.627, 5.517, 19.034], [5.888, 7.781, 13.32], [4.71, 2.698, 18.078], [1.956, 3.077, 18.374], [1.76, 9.484, 21.849], [8.758, 8.022, 23.237], [6.992, 0.232, 20.069], [3.506, 6.73, 23.612], [0.007, 1.481, 23.612], [5.254, 4.236, 21.846], [5.323, 0.341, 13.341], [7.007, 9.171, 23.666], [2.438, 0.571, 17.63], [3.44, 8.164, 19.392], [1.42, 8.602, 17.823], [9.002, 5.86, 14.17], [1.448, 3.123, 13.96], [2.226, 9.935, 14.524], [3.192, 7.379, 16.284], [10.149, 2.708, 19.21], [3.607, 9.285, 12.862], [4.498, 1.72, 15.434], [4.805, 9.489, 15.523], [10.37, 8.116, 19.914], [5.139, 10.357, 18.068], [2.142, 6.395, 12.482], [7.166, 9.351, 17.213], [6.562, 1.628, 12.441], [10.413, 9.958, 13.306], [3.45, 0.678, 20.062], [9.245, 7.982, 17.48], [8.476, 2.536, 14.831], [2.739, 0.441, 11.776], [8.523, 0.492, 17.754], [6.365, 4.43, 18.082], [4.862, 3.592, 14.623]]}, "structure_after_r2SCAN": {"cell_angstrom": [10.5, 10.5, 29.0], "elements": "O O O O O O O O O Si O O Si Si O Si Si Si O O O O O O O Si O O O O O Si O O O O O O O O O O Si Si Si O Si O O O Si O O O Si Si O O Si Si Si O Si O Si Si O O Si O Si Si O Hf O O Hf Hf Hf O O Hf Hf O O O O Hf O O O O Hf Hf Hf Hf Hf O O O O Hf Hf O O O Hf O Hf O O O Hf Hf O O Hf O O Hf O Hf O O O Hf Hf O O O O O O Hf O O O O O O O O O O Mg O O O Th O O O O Mg Th Mg O O O Th O O Th Mg", "tags": "01101110110101000101001000100111001000011100110111111101000100000100111121112212122111121122111111222112222212221121222222121221111122122212111111111111111111111111", "positions_angstrom": [[2.528, 2.356, 7.87], [2.546, 7.853, 11.188], [9.802, 7.983, 10.234], [9.384, 2.866, 5.597], [2.907, 4.04, 15.346], [10.004, 3.686, 13.283], [3.428, 6.887, 13.877], [5.701, 1.542, 8.255], [4.06, 2.102, 10.28], [2.431, 8.509, 9.682], [9.777, 0.232, 5.866], [2.704, 3.172, 12.334], [1.121, 2.605, 8.644], [9.123, 10.42, 12.359], [4.651, 5.591, 5.327], [5.046, 5.304, 8.481], [5.757, 1.38, 6.642], [10.149, 9.498, 9.752], [10.267, 6.33, 7.682], [8.019, 9.235, 12.523], [6.161, 8.542, 7.984], [0.676, 4.146, 8.487], [7.822, 6.823, 11.591], [8.3, 8.687, 6.315], [2.06, 7.514, 8.468], [2.782, 2.344, 6.251], [0.517, 7.392, 15.578], [6.246, 7.569, 5.542], [6.214, 5.723, 7.45], [1.267, 9.637, 9.677], [10.441, 9.99, 15.776], [9.244, 6.619, 10.851], [2.756, 3.814, 5.563], [6.211, 10.37, 6.168], [9.526, 10.539, 10.8], [10.495, 1.789, 7.802], [9.468, 9.701, 8.321], [2.093, 6.323, 6.158], [4.251, 1.66, 6.029], [3.93, 9.093, 9.389], [1.403, 2.216, 10.185], [6.084, 8.604, 10.736], [6.706, 8.83, 6.488], [8.045, 3.649, 6.183], [0.317, 8.661, 16.591], [6.642, 3.111, 13.825], [3.29, 5.213, 6.146], [1.291, 5.413, 13.733], [8.457, 1.256, 12.939], [4.879, 6.648, 9.409], [2.725, 2.031, 11.18], [5.485, 4.044, 9.342], [6.699, 2.072, 10.57], [10.463, 6.06, 11.804], [1.117, 7.121, 7.196], [5.465, 0.597, 14.779], [1.428, 1.684, 5.602], [7.371, 4.934, 5.355], [9.78, 4.975, 8.449], [10.234, 5.267, 13.225], [6.162, 5.963, 5.844], [6.855, 2.518, 6.207], [9.676, 9.382, 6.75], [8.59, 4.231, 7.623], [10.389, 1.69, 6.17], [5.32, 8.223, 9.331], [3.717, 4.89, 7.676], [0.492, 8.458, 6.505], [6.946, 8.117, 12.061], [9.073, 5.412, 9.814], [5.511, 2.422, 9.615], [0.787, 10.63, 14.512], [3.69, 9.452, 23.437], [3.297, 2.574, 16.705], [0.162, 0.574, 19.773], [7.18, 5.993, 19.783], [1.941, 3.051, 23.007], [1.942, 8.3, 23.005], [2.153, 6.083, 15.579], [7.193, 7.011, 23.374], [7.192, 2.936, 19.06], [3.69, 5.636, 21.906], [5.442, 8.299, 23.006], [9.032, 5.684, 17.974], [0.261, 4.841, 16.115], [0.734, 1.72, 14.731], [1.865, 6.135, 17.75], [0.195, 0.386, 21.906], [0.328, 5.824, 19.807], [5.31, 5.362, 15.71], [0.189, 4.201, 23.43], [5.44, 9.766, 21.617], [3.67, 9.334, 17.249], [5.53, 1.519, 19.229], [5.486, 7.517, 19.336], [9.017, 6.275, 15.94], [1.756, 1.617, 19.234], [7.96, 4.414, 16.074], [0.192, 7.012, 23.373], [3.693, 1.761, 23.379], [1.942, 4.515, 21.615], [8.966, 7.22, 19.334], [5.263, 7.252, 15.238], [8.944, 9.77, 21.613], [1.944, 1.789, 21.425], [8.945, 7.041, 21.419], [8.941, 3.049, 23.0], [0.192, 9.453, 23.431], [8.861, 1.655, 19.229], [7.189, 4.2, 23.426], [5.438, 1.787, 21.419], [7.193, 1.76, 23.37], [0.455, 4.663, 18.099], [1.72, 7.49, 19.286], [5.441, 7.038, 21.422], [7.346, 7.446, 15.755], [5.44, 3.05, 23.0], [8.941, 4.518, 21.612], [8.947, 1.79, 21.417], [0.191, 5.635, 21.905], [1.944, 7.037, 21.422], [7.192, 0.384, 21.904], [7.37, 8.428, 19.072], [3.692, 4.202, 23.433], [5.477, 8.039, 17.322], [7.191, 5.635, 21.905], [3.692, 0.384, 21.911], [6.973, 0.723, 15.347], [4.73, 5.788, 18.945], [5.854, 7.874, 13.239], [4.9, 2.931, 17.822], [2.161, 3.348, 18.201], [1.944, 9.764, 21.613], [8.943, 8.302, 23.002], [7.186, 0.496, 19.822], [3.691, 7.01, 23.377], [0.192, 1.76, 23.377], [5.439, 4.516, 21.611], [5.364, 0.442, 13.166], [7.192, 9.451, 23.43], [2.579, 0.823, 17.433], [3.612, 8.452, 19.188], [1.574, 8.854, 17.592], [9.087, 6.04, 13.996], [1.515, 3.293, 13.855], [2.248, 9.94, 14.494], [3.395, 7.609, 16.193], [10.355, 2.958, 18.969], [3.635, 9.36, 12.838], [4.531, 1.862, 15.226], [4.85, 9.657, 15.34], [10.568, 8.354, 19.689], [5.332, 10.576, 17.856], [2.317, 6.279, 12.314], [7.366, 9.584, 17.051], [6.634, 1.783, 12.361], [10.473, 10.095, 13.197], [3.634, 0.95, 19.839], [9.418, 8.171, 17.303], [8.533, 2.625, 14.799], [2.712, 0.522, 11.838], [8.639, 0.907, 17.442], [6.485, 4.698, 17.884], [4.943, 3.806, 14.494]]}, "run_times": ["melt and quench of 2 cells with the learned potential PET-MAD, 64 runs (164 atoms): 2,047 to 6,307 s each on 4 vCPUs (AMD EPYC, Intel Xeon).", "r²SCAN relaxation, 128 runs (164 atoms): 174 to 1,179 s each on 16 vCPUs (AMD EPYC, Intel Xeon).", "HSE06 single point, 4 runs (164 atoms): 700 to 747 s each on 16 vCPUs (AMD EPYC)."]}